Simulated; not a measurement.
{"formula": "AgCuZnSiTe4", "space_group": "I-4", "property": "electric field gradients and quadrupole couplings", "method": {"name": "r²SCAN+rVV10", "program": "dft", "known_error": "In our tests on 74 crystals, 83 quadrupole couplings of various elements lay typically 10% from the measured ones, and within 25% four times in five, though small ones can be far off."}, "notes": ["The gradients are for atoms at rest. Vzz is the tensor's principal value of largest size. A coupling is the size of eQVzz/h, for the isotope's tabulated quadrupole moment Q (Stone, IAEA, INDC(NDS)-0833, 2021).", "Spin–orbit coupling is left out, which can move the gradients at and beside Te. In our tests it moved some heavy elements' by next to nothing, and Bi's in Bi₂Se₃ by over half.", "The remaining notes are on the crystal's structure and ground state.", "The ground state's two gaps alone don't show whether spin–orbit coupling has inverted the bands.", "r²SCAN+rVV10 puts Cu's and Ag's filled d levels too high, so such a compound's gap is typically 0.6 to 1.1 eV too narrow, and can close.", "With spin–orbit coupling a gap in r²SCAN+rVV10 is usually too narrow, unless the bands are inverted, so it needn't be nearer the real one than the gap without."], "structure": {"cell": {"a": 6.038, "c": 12.176}, "sites": [["Ag", "2a", 0, 0, 0], ["Cu", "2b", 0, 0, 0.5], ["Zn", "2c", 0, 0.5, 0.25], ["Si", "2d", 0, 0.5, 0.75], ["Te", "8g", 0.228, 0.2461, 0.6266]], "relaxed_in": "r²SCAN+rVV10", "starting_structure": "a calculated one from the Open Quantum Materials Database"}, "values": {"sites": {"Ag": {"Vzz_1e21_V_per_m2": -1.63, "asymmetry": 0.0}, "Cu": {"Vzz_1e21_V_per_m2": -1.54, "asymmetry": 0.0, "Vzz_axis": "along c", "isotope": "63Cu", "quadrupole_coupling_size_MHz": 8.18, "highest_NQR_line_MHz": 4.09}, "Zn": {"Vzz_1e21_V_per_m2": 1.99, "asymmetry": 0.0, "isotope": "67Zn", "quadrupole_coupling_size_MHz": 5.88, "highest_NQR_line_MHz": 1.76}, "Si": {"Vzz_1e21_V_per_m2": 0.26, "asymmetry": 0.0}, "Te": {"Vzz_1e21_V_per_m2": 41.4, "asymmetry": 0.51}}}, "ground_state": {"method": "r²SCAN+rVV10", "program": "dft", "energy_above_hull_meV_per_atom": 28, "magnetic_order": "none"}, "notes_on_the_results": {"notes": ["By Löwdin's projections, Cu's d orbitals hold 9.84 electrons, and dxy + dx²−y² − (dxz + dyz)/2 − dz² is −0.01, with z along the axis of Vzz. These counts move charge from anions to cations, so they compare only between sites with like neighbours, and to about 0.03 electron. A positive imbalance makes Vzz more positive, but uneven p orbitals, which aren't counted, often outweigh it."]}, "run_times": {"this_property": ["r²SCAN+rVV10 single point with electric field gradients (8 atoms, 200 k-points): 36 s on 4 vCPUs (AMD EPYC).", "r²SCAN+rVV10 single point (8 atoms, 200 k-points): 37 s on 4 vCPUs (AMD EPYC).", "Together these used 4.9 vCPU-minutes."]}}